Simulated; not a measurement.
{"formula": "Ti6VGa5", "space_group": "P2/m", "property": "orbital make-up of the electronic states", "method": {"name": "r²SCAN, with Löwdin's projections of the states", "program": "our DFT code", "known_error": "In our tests on 61 crystals, our DFT code and VASP agreed within 0.05 eV on a centre and 1 point on a share nine times in ten, but another choice of orbitals often changes a share by 10 to 60% of itself, and typically moves a centre by 0.1 eV, or by 0.3 for an early metal's d and 0.7 for a metal's p."}, "notes": ["Our DFT code projects the states on free atoms' orbitals, made orthogonal by Löwdin's method, and our own script averages over energy, so counts and shares are approximate.", "A shell's centre is the mean energy of the middle 80% of its filled states, over all its element's atoms, and its marks are the means around their 10% and 90% points. Its count includes its share of the bonds, so a formally empty shell has one too.", "Energies are from the Fermi level, and states are counted down to −17 eV. A shell may have gaps between its marks, so its centre is a mean and needn't be a level. Weight in a distant band can pull a mark far out, and the centre too.", "Densities of states are of both spins, and are converged to about 5%, except beside narrow peaks and in dips. Those at the Fermi level are averaged over about 0.1 eV, so beside a steep edge they take in its tail.", "The rest of the states lies in shells that aren't named, such as most elements' outer s, or in no orbital, as between the atoms. Most metals' empty p shells aren't projected on, so their neighbours' counts and shares take in part of that weight.", "The remaining notes are on the crystal's structure and ground state.", "r²SCAN can give a metal moments that are too large, or that the real one lacks, and can choose the wrong order."], "structure": {"cell": {"a": 4.804, "b": 5.65, "c": 6.917, "beta": 92.78}, "sites": [["Ti", "2i", 0, 0.2454, 0], ["Ti", "4o", 0.3402, 0.2469, 0.6688], ["V", "1d", 0.5, 0, 0], ["Ga", "1e", 0.5, 0.5, 0], ["Ga", "2m", 0.1708, 0, 0.3274], ["Ga", "2n", 0.1617, 0.5, 0.337]], "relaxed_in": "r²SCAN", "starting_structure": "a calculated one from the Alexandria database"}, "values": {"filled_shells": {"Ti 3d": {"electrons_per_atom": 2.9, "centre_eV": -1.6, "lower_mark_eV": -4.3, "upper_mark_eV": -0.3}, "V 3d": {"electrons_per_atom": 3.9, "centre_eV": -1.52, "lower_mark_eV": -3.0, "upper_mark_eV": -0.5}, "Ga 4s": {"electrons_per_atom": 1.1, "centre_eV": -6.94, "lower_mark_eV": -9.2, "upper_mark_eV": -3.4}, "Ga 4p": {"electrons_per_atom": 2.5, "centre_eV": -3.04, "lower_mark_eV": -7.0, "upper_mark_eV": -0.9}}, "states_at_the_fermi_level_per_eV_per_atom": 0.52, "mean_states_per_eV_per_atom_in_ranges_from_the_fermi_level": {"−1.5 to 0 eV": 0.81, "−0.3 to 0 eV": 0.62, "0 to 0.3 eV": 0.65, "0 to 1.5 eV": 0.8}, "shares_at_the_fermi_level_percent": {"Ti 3d": 72, "Ga 4p": 12, "V 3d": 10, "Ga 4s": 1, "the rest": 4}, "states_at_the_fermi_level_per_eV_per_atom_of_its_element": {"Ti 3d": 0.75, "V 3d": 0.62, "Ga 4s": 0.012, "Ga 4p": 0.15}}, "ground_state": {"method": "r²SCAN", "program": "our DFT code", "energy_above_hull_meV_per_atom": 48, "magnetic_order": "antiferromagnetic"}, "notes_on_the_results": {"notes": ["Within 1.5 eV of the Fermi level the density of states, per eV and atom and averaged over about 0.1 eV, is highest (1.24) at the upper end of that range. Within 1.5 eV of the Fermi level it is lowest (0.51) at −0.05 eV."]}, "run_times": {"this_property": ["Our DFT code, r²SCAN single point with density of states (24 atoms, 160 k-points, 840-point k-mesh for the density of states, spin-polarised): 3.6 min on 16 vCPUs (AMD EPYC)."]}}